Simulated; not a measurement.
{"material": "amorphous Ti₁O₁.₂₂N₀.₅₂ on 4H-SiC", "family": "amorphous insulators on GaN and silicon carbide", "design": {"channel": "4H-SiC", "host": "Ti", "guest": null, "share": 0.1, "nitrogen": 0.3}, "what": "one cell of amorphous Ti₁O₁.₂₂N₀.₅₂", "formula": "Ti39N20O48", "method": "Quenched from the melt with the learned potential PET-MAD, which also gave the vibrations, and relaxed with its cell in r²SCAN (our DFT code). The gap with vibrations is from one snapshot, so its difference from the gap at rest is noisy. A gap is at Γ. It passes over one filled level for every 20 anions, and up to as many empty ones that are spread over fewer than ten atoms. Our DFT code is version 0.2.0, and VASP is version 6.6.1, in our patched build r10. PET-MAD gives forces in two ways, as the gradient of its energy and by a quicker direct prediction, which needn't agree with it. This cell was quenched with the gradient, and the glasses in the method's own check against measurements with the direct forces. The optical permittivity is from r²SCAN in VASP.", "check_against_measurements": {"summary": "Barriers for holes were compared with 18 photoemission values from three groups, mostly of simple oxides on GaN. A change of insulator within one group's values was 0.63 eV off, against 1.03 eV for predicting no change, but among the metal oxides alone it was hardly better than predicting no change. Barriers for electrons failed the same check (1.6 eV off, no better than no change), and oxynitrides, the interface's own dipole and the other properties are unchecked.", "properties": {"barrier for holes": {"bar": "missed, with an error in a change of 0.63 eV, where 0.5 was allowed and predicting no change gives 1.03", "least_change_taken_as_resolved": "0.65 eV"}}, "failed": {"barrier for electrons": "an error in a change of 1.63 eV, against a bar of 0.50 and 1.60 for predicting no change"}}, "known_limit": "Against 12 measured cases on GaN and SiC, ten of this method's conduction edges were within about 0.8 eV, as often high as low. MgO's was about 3 eV too low, and that of an oxide of Al and Ti 1.5 eV too high. So a change in the barrier for electrons between insulators was no better than predicting none.", "caveats": ["By our own rule, a cell is partly crystallised if its cations' strongest Bragg peak is over half a perfect crystal's. Glassy ones have 0.15 to 0.4 of it, and some lie between.", "The hybrid's gaps of these glasses can miss those of real films by about 2 eV either way. Silica's is 9.9 eV against a measured 8.9 (Afanas'ev and Stesmans, 2000), and MgO's barriers on GaN are 2.3 eV for holes and 0.1 for electrons, against a measured 1.2 and 2.8 (Supardan and colleagues, 2019)."], "quench_ps": 14.4, "partly_crystallised": false, "density_g_cm3": 3.686, "optical_permittivity_zz": 6.63, "gap_ev": {"r2scan": 2.559, "hse06": 3.519, "dielectric_dependent_pbe0": 3.449, "dielectric_dependent_pbe0_with_vibrations": 3.082}, "cations": {"Ti": {"anions_around": 5.436, "median_bond_angstrom": 1.96}}, "largest_force_left_ev_angstrom": 0.047, "structure_from_learned_potential": {"lattice_angstrom": [[10.94, 0.0, 0.0], [0.0, 10.94, 0.0], [0.0, 0.0, 10.94]], "sites_fractional": [["Ti", 0.7612, 0.0364, 0.5796], ["Ti", 0.3506, 0.309, 0.3732], ["Ti", 0.5847, 0.8896, 0.9804], ["Ti", 0.6661, 0.264, 0.3323], ["N", 0.5683, 0.4805, 0.5192], ["Ti", 0.3905, 0.7524, 0.1307], ["O", 0.483, 0.4639, 0.0076], ["Ti", 0.3466, 0.2071, 0.6904], ["N", 0.8636, 0.1054, 0.0069], ["O", 0.3654, 0.6916, 0.7515], ["O", 0.0007, 0.8339, 0.5608], ["Ti", 0.1821, 0.4264, 0.5855], ["O", 0.57, 0.914, 0.3426], ["Ti", 0.1407, 0.793, 0.9421], ["N", 0.9803, 0.8652, 0.9643], ["O", 0.2534, 0.4878, 0.9021], ["O", 0.7359, 0.8099, 0.9355], ["O", 0.7837, 0.8932, 0.4392], ["N", 0.0381, 0.9998, 0.7618], ["Ti", 0.3968, 0.5984, 0.8888], ["O", 0.3173, 0.5362, 0.5956], ["Ti", 0.2507, 0.0184, 0.283], ["N", 0.2775, 0.6882, 0.0199], ["N", 0.2714, 0.2109, 0.9512], ["O", 0.4551, 0.2823, 0.7918], ["Ti", 0.2203, 0.6838, 0.6381], ["Ti", 0.9751, 0.8425, 0.7246], ["Ti", 0.3174, 0.8116, 0.4344], ["O", 0.6882, 0.6639, 0.3785], ["Ti", 0.1666, 0.3252, 0.8909], ["Ti", 0.1671, 0.5465, 0.0484], ["N", 0.8772, 0.6929, 0.7953], ["N", 0.0925, 0.5626, 0.6488], ["N", 0.581, 0.9424, 0.5769], ["N", 0.6838, 0.1114, 0.4285], ["O", 0.9286, 0.5, 0.3313], ["Ti", 0.9642, 0.354, 0.4174], ["O", 0.6738, 0.2743, 0.9648], ["O", 0.6399, 0.4395, 0.261], ["Ti", 0.5412, 0.5417, 0.3478], ["Ti", 0.9426, 0.5481, 0.7232], ["O", 0.5017, 0.6464, 0.2087], ["N", 0.3654, 0.0466, 0.7786], ["O", 0.426, 0.8925, 0.0439], ["Ti", 0.6264, 0.5778, 0.0699], ["Ti", 0.8267, 0.6326, 0.2853], ["O", 0.6705, 0.9582, 0.1195], ["Ti", 0.9252, 0.1286, 0.1807], ["O", 0.2159, 0.95, 0.9269], ["N", 0.5513, 0.0566, 0.9345], ["Ti", 0.6217, 0.8063, 0.4738], ["O", 0.3236, 0.0756, 0.1336], ["O", 0.8367, 0.5272, 0.5942], ["O", 0.46, 0.7185, 0.4635], ["O", 0.279, 0.8597, 0.5982], ["Ti", 0.5544, 0.3865, 0.8792], ["Ti", 0.0138, 0.0462, 0.942], ["O", 0.9716, 0.2462, 0.2979], ["O", 0.115, 0.9589, 0.3546], ["O", 0.3921, 0.4592, 0.3271], ["N", 0.5171, 0.5224, 0.779], ["O", 0.8028, 0.8964, 0.693], ["O", 0.6315, 0.7038, 0.6301], ["Ti", 0.8787, 0.724, 0.9769], ["O", 0.238, 0.2115, 0.2896], ["Ti", 0.4866, 0.5918, 0.6304], ["Ti", 0.9687, 0.8771, 0.3994], ["N", 0.7163, 0.502, 0.9408], ["O", 0.0235, 0.3126, 0.5757], ["O", 0.783, 0.3319, 0.4518], ["O", 0.3141, 0.3005, 0.5317], ["O", 0.3514, 0.0081, 0.4118], ["Ti", 0.5432, 0.0299, 0.7411], ["O", 0.5268, 0.6955, 0.986], ["Ti", 0.5166, 0.0542, 0.4611], ["Ti", 0.2033, 0.2127, 0.1149], ["O", 0.036, 0.2096, 0.8444], ["Ti", 0.3678, 0.052, 0.9615], ["N", 0.7809, 0.6529, 0.1232], ["Ti", 0.0929, 0.6007, 0.3515], ["O", 0.1288, 0.3691, 0.0625], ["N", 0.2013, 0.6943, 0.452], ["N", 0.9666, 0.7311, 0.3194], ["O", 0.9152, 0.0978, 0.5738], ["Ti", 0.7158, 0.7765, 0.7605], ["O", 0.3071, 0.8413, 0.2541], ["O", 0.0403, 0.6361, 0.9945], ["Ti", 0.2175, 0.9554, 0.7332], ["O", 0.1728, 0.5765, 0.2136], ["O", 0.4965, 0.2253, 0.349], ["O", 0.2104, 0.3243, 0.7248], ["N", 0.7329, 0.1723, 0.2061], ["Ti", 0.6978, 0.122, 0.0378], ["O", 0.6918, 0.1102, 0.7103], ["N", 0.0799, 0.0996, 0.1043], ["Ti", 0.7163, 0.9968, 0.2904], ["O", 0.8911, 0.9885, 0.2655], ["O", 0.5679, 0.8673, 0.8025], ["Ti", 0.7136, 0.4202, 0.5835], ["O", 0.1301, 0.4361, 0.4182], ["O", 0.7167, 0.3593, 0.7425], ["N", 0.1384, 0.7794, 0.7737], ["Ti", 0.042, 0.1582, 0.674], ["O", 0.9568, 0.4328, 0.8447], ["O", 0.4765, 0.1455, 0.5985], ["Ti", 0.8012, 0.3723, 0.8895], ["O", 0.1949, 0.103, 0.6306]]}, "structure_after_r2scan": {"lattice_angstrom": [[10.883, -0.089, -0.114], [-0.089, 11.129, 0.01], [-0.114, 0.01, 10.843]], "sites_fractional": [["Ti", 0.7626, 0.0329, 0.5833], ["Ti", 0.3602, 0.3097, 0.3741], ["Ti", 0.5838, 0.8846, 0.9763], ["Ti", 0.6746, 0.245, 0.3407], ["N", 0.5692, 0.4884, 0.5155], ["Ti", 0.3893, 0.7563, 0.1278], ["O", 0.4813, 0.4649, 0.0066], ["Ti", 0.3474, 0.207, 0.6888], ["N", 0.8682, 0.1013, 0.0076], ["O", 0.3659, 0.6868, 0.7513], ["O", 0.0004, 0.8331, 0.5616], ["Ti", 0.1843, 0.4266, 0.5877], ["O", 0.5661, 0.9163, 0.3401], ["Ti", 0.1442, 0.7951, 0.9439], ["N", 0.9833, 0.8655, 0.9724], ["O", 0.2528, 0.4882, 0.9046], ["O", 0.7343, 0.8059, 0.9349], ["O", 0.7818, 0.893, 0.4394], ["N", 0.0377, 0.9996, 0.7634], ["Ti", 0.4003, 0.5953, 0.8941], ["O", 0.3161, 0.5389, 0.5892], ["Ti", 0.247, 0.0117, 0.2756], ["N", 0.2746, 0.6866, 0.0185], ["N", 0.2757, 0.2119, 0.9533], ["O", 0.4594, 0.2781, 0.7921], ["Ti", 0.2207, 0.6845, 0.6407], ["Ti", 0.9737, 0.843, 0.7232], ["Ti", 0.311, 0.8133, 0.433], ["O", 0.6857, 0.6722, 0.3812], ["Ti", 0.1695, 0.3239, 0.8925], ["Ti", 0.1634, 0.5466, 0.0457], ["N", 0.876, 0.6955, 0.7948], ["N", 0.0968, 0.5603, 0.6551], ["N", 0.5786, 0.942, 0.5761], ["N", 0.6874, 0.1056, 0.4297], ["O", 0.9238, 0.4991, 0.3324], ["Ti", 0.9653, 0.3549, 0.4174], ["O", 0.6768, 0.2684, 0.9606], ["O", 0.649, 0.4795, 0.2393], ["Ti", 0.5393, 0.5516, 0.3431], ["Ti", 0.9441, 0.5519, 0.7271], ["O", 0.4953, 0.6562, 0.2122], ["N", 0.3645, 0.0455, 0.7793], ["O", 0.424, 0.8933, 0.038], ["Ti", 0.6314, 0.5733, 0.0812], ["Ti", 0.8189, 0.6271, 0.2879], ["O", 0.6734, 0.9524, 0.1172], ["Ti", 0.9286, 0.1251, 0.1829], ["O", 0.2121, 0.9533, 0.9301], ["N", 0.5521, 0.0542, 0.9343], ["Ti", 0.6168, 0.8067, 0.4719], ["O", 0.327, 0.0769, 0.1354], ["O", 0.839, 0.5303, 0.5934], ["O", 0.4555, 0.7226, 0.4598], ["O", 0.2779, 0.86, 0.5981], ["Ti", 0.5547, 0.3876, 0.8809], ["Ti", 0.0185, 0.0409, 0.944], ["O", 0.9697, 0.2458, 0.2992], ["O", 0.114, 0.9498, 0.3538], ["O", 0.3977, 0.456, 0.3184], ["N", 0.5163, 0.5214, 0.7797], ["O", 0.8035, 0.8967, 0.6959], ["O", 0.628, 0.7071, 0.6296], ["Ti", 0.8808, 0.7264, 0.9801], ["O", 0.2445, 0.217, 0.29], ["Ti", 0.4836, 0.5923, 0.6315], ["Ti", 0.9643, 0.8729, 0.3974], ["N", 0.7168, 0.4959, 0.9506], ["O", 0.024, 0.3117, 0.5764], ["O", 0.7808, 0.3344, 0.4515], ["O", 0.3182, 0.3057, 0.5328], ["O", 0.3489, 0.0075, 0.4085], ["Ti", 0.5419, 0.0299, 0.7386], ["O", 0.5232, 0.6961, 0.9901], ["Ti", 0.514, 0.051, 0.4588], ["Ti", 0.2067, 0.2139, 0.1179], ["O", 0.0376, 0.2092, 0.8449], ["Ti", 0.3705, 0.0538, 0.9625], ["N", 0.783, 0.6592, 0.1224], ["Ti", 0.0875, 0.6001, 0.3512], ["O", 0.1319, 0.3655, 0.0632], ["N", 0.1968, 0.6952, 0.4511], ["N", 0.9594, 0.7272, 0.3215], ["O", 0.9156, 0.0971, 0.5743], ["Ti", 0.7143, 0.7765, 0.761], ["O", 0.3029, 0.8436, 0.2493], ["O", 0.0381, 0.6377, 0.9894], ["Ti", 0.2171, 0.9573, 0.7304], ["O", 0.1641, 0.5768, 0.2115], ["O", 0.5037, 0.2255, 0.3507], ["O", 0.2153, 0.3237, 0.726], ["N", 0.732, 0.1626, 0.2037], ["Ti", 0.7005, 0.1186, 0.0335], ["O", 0.6933, 0.1076, 0.7115], ["N", 0.0845, 0.0962, 0.1125], ["Ti", 0.7163, 0.9911, 0.2852], ["O", 0.8914, 0.9855, 0.2656], ["O", 0.5669, 0.869, 0.8007], ["Ti", 0.7129, 0.4251, 0.5818], ["O", 0.1257, 0.4395, 0.4198], ["O", 0.7127, 0.3647, 0.7416], ["N", 0.1396, 0.7819, 0.7746], ["Ti", 0.0426, 0.1586, 0.6764], ["O", 0.9556, 0.4338, 0.8449], ["O", 0.4746, 0.1408, 0.5968], ["Ti", 0.8002, 0.3728, 0.8903], ["O", 0.1945, 0.1047, 0.631]]}, "run_times": ["r²SCAN and HSE06 on the channel's crystal in our DFT code (8 atoms): 8 s on 16 vCPUs (Intel Xeon).", "melt and quench of the insulator on the channel with PET-MAD, 10 runs (280 atoms): 668 to 1,707 s each on 16 vCPUs (AMD EPYC, Intel Xeon).", "r²SCAN relaxation of the stack in our DFT code, 10 runs (376 atoms): 231 to 382 s each on 16 vCPUs (AMD EPYC, Intel Xeon).", "melt, quench and vibrations of the glass with PET-MAD, on its energy's gradient, 6 runs (107 atoms): 3,206 to 3,387 s each on 4 vCPUs (AMD EPYC).", "r²SCAN relaxation of the glass in our DFT code, 6 runs (107 atoms): 161 to 536 s each on 16 vCPUs (AMD EPYC, Intel Xeon).", "levels of the glass in our DFT code, once with HSE06 and twice with dielectric-dependent PBE0, 6 runs (107 atoms): 303 to 820 s each on 16 vCPUs (AMD EPYC, Intel Xeon)."]}